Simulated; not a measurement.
{"formula": "Co2SbTe3", "space_group": "Pm", "property": "band gap", "method": {"name": "HSE06, without phonons or spin–orbit coupling", "program": "dft", "known_error": "In our tests HSE06 left no gap in two magnets that are measured to have one of about 1 eV or more."}, "notes": ["The calculation keeps the crystal's symmetry, so it could miss a gap that needs orbitals or charges to order, or atoms to pair.", "The remaining notes are on the crystal's structure and ground state.", "r²SCAN can give a metal moments that are too large, or that the real one lacks, and can choose the wrong order."], "structure": {"cell": {"a": 5.285, "b": 3.911, "c": 6.265, "beta": 90.42}, "sites": [["Co", "1a", 0, 0, 0], ["Co", "1b", 0.499, 0.5, 0.5009], ["Sb", "1a", 0.7722, 0, 0.3634], ["Te", "1a", 0.2174, 0, 0.632], ["Te", "1b", 0.2775, 0.5, 0.1408], ["Te", "1b", 0.7214, 0.5, 0.8605]], "relaxed_in": "r²SCAN", "starting_structure": "a calculated one from the Open Quantum Materials Database"}, "values": {"band_gap_eV": 0.0}, "ground_state": {"method": "r²SCAN", "program": "dft", "energy_above_hull_meV_per_atom": 8, "band_gap_eV": 0.0, "band_gap_with_spin_orbit_eV": 0.0, "magnetic_order": "ferromagnetic"}, "notes_on_the_results": {"notes": ["It isn't counted as a half-metal in HSE06: the minority spin has a gap of 0.78 eV, but the Fermi level lies at or beyond its lower edge."]}, "run_times": {"this_property": ["HSE06 single point with band energies, with its SCF unconverged, 2 runs (6 atoms, 128 k-points, bands at 5 k-points, spin-polarised): 77 s to 2.4 min each on 16 vCPUs (AMD EPYC).", "PBEsol+U single point, 6 runs (6 atoms, 24 k-points, spin-polarised): 7 to 10 s each on 4 vCPUs (AMD EPYC), summing to 53 s.", "PBEsol+U search for the lowest filling of the orbitals (6 atoms, 24 k-points, spin-polarised, light settings): 18 s on 4 vCPUs (AMD EPYC).", "HSE06 single point with band energies (6 atoms, 128 k-points, bands at 5 k-points, spin-polarised): 3.6 min on 16 vCPUs (AMD EPYC).", "Together these used 2.0 vCPU-hours."]}}